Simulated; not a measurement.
{"film": "amorphous In–Al–Zn oxide (In:Al:Zn = 3:1:2)", "defect": "one added H", "series": "Added H atoms in amorphous In–Al–Zn oxide (In:Al:Zn = 3:1:2), from site to site", "method": "Plane-wave PAW DFT in our DFT code, at the one k-point (¼, ¼, ¼) and at the film's own fixed lattice. r²SCAN found the structures, with the middle of a smooth cutoff at 330 eV in the searches and then at 540 eV. HSE06, DD-PBE0 and HISS are single points at those structures, at 510 eV. DD-PBE0 has 1/ε∞ = 0.274 of exact exchange, by the film's calculated ε∞, and HISS is a double range-separated hybrid. An even number of electrons was relaxed without spin, and then tested for a lower magnetic state in r²SCAN, but in the hybrids only at saddles with a narrow gap. \"HSE06, relaxed\" is no single point, but has each structure converged again in HSE06. At each charge DFT relaxed starting structures about the site, and for a full shell that stayed there a learned potential proposed more. The lowest form at the site was taken, which needn't be the lowest in the cell. Where hops were searched, it then settled, step by step, into any lower minimum that it reaches with its electrons kept, either over less than 0.2 eV or, if that minimum is no hop away, by a way no higher than its lowest hop. Values are for the settled form unless they say otherwise. H was searched throughout one sphere, of radius 3.5 Å about an O, so its forms lie at different places. At +1 it's a hydroxyl. At −1 it was searched as H⁻ on metal, and separately as a hydroxyl beside two electrons that metals trap within 4.2 Å of the H, and a level takes the lower of those in each method unless it says otherwise. That second search mostly began by drawing two metals together as the O between them made way, or by making room for a lone pair on any Sn, Sb or Ge. It had no learned potential, hops or settling, so how fast its form arises is unknown, and charge 0 wasn't started from it. A formation energy has the Fermi level at the conduction edge, counts O from ½O₂ and H from ½H₂ at rest, and has Kumagai and Oba's correction for a charge's images. A level (q/q′) is the Fermi level at which those charges tie. Levels are counted from the same method's conduction edge in the perfect cell, with its atoms at rest, so a negative one is in the gap and a positive one in the band. That edge is at Γ, from a 2×2×2 mesh. Electrons that spread over more than a quarter of the atoms are the band's, and give no value. Atoms' shares and charges, lengths and harmonic wavenumbers are r²SCAN's. A free energy adds the ideal gas and three modes for each atom that comes or goes, and no other change in the film's vibrations or edges. To see whether the glass itself had relaxed, each full shell's form was undone, with any missing O put back in the best of up to 25 holes. A form one hop away wasn't, and may include such a gain. It's the end of one of the lowest few hops, and others may end lower. A metal counts as bonded to O and to H within 2.65 and 2.45 Å for In, 2.35 and 2.2 Å for Al and 2.5 and 2.25 Å for Zn. A bond to O is broken or made if it passes that by 0.15 Å on both sides. Coordinates are in Å from the O, the vacant site, the H or the middle of two H.", "film's_making": "The film is modelled by 6 cubic and periodic cells of 154 atoms, with no surface and no hydrogen of their own. They're fully oxidised (In at +3, Al at +3, Zn at +2), so no cation dopes them, and they have no carriers. A learned potential cooled each from a melt, at 30 K/ps from 1,900 to 700 K, at no pressure. Its cations began mixed at random, and cells so small can't show whether they would separate. r²SCAN relaxed the cells to zero pressure, though a cube keeps a shear stress, mostly of 1 to 2 GPa, and aged them: it put a vacancy (neutral, and +2) or a proton at each O, or a hydride beside each metal atom, relaxed, undid that and relaxed again, and kept forms that were over 0.04 eV lower with no O–O or metal–metal bond. A wider search can still find lower ones. A sputtered or ALD film isn't made so, and its structure may differ.", "known_errors": "A random sample of defects was repeated, across some tens of amorphous oxides of In or Sn with various other cations. At the same structures, 34 r²SCAN levels differed in VASP by 0.03 eV, and 70 formation energies by 0.05 (root mean squares; 2 and 4% of the gap). From each method's conduction edge, 136 levels lay on average 0.53 eV higher in r²SCAN than in the RPA with G₀W₀'s edge, and 0.38 higher in HSE06 (20 and 14% of G₀W₀'s gap). DD-PBE0's and HISS's differed from the RPA's by 2 and 4% of it (root mean squares), though their gaps are 19 and 23% wider. None of those was a one-electron level, or that of a hydroxyl's own search. At 16 sites in ten oxides with other cations than In, Ga and Zn, about 50% more starts were added to r²SCAN's search for a hydroxyl at −1. Fourteen kept their energy within 0.05 eV. One came out 0.09 eV higher, and one 0.74 lower, which lowers its level by about a third of r²SCAN's gap. The following tests are of the same methods in amorphous In–Ga–Zn oxides. At 34 sites r²SCAN's search was repeated with twice the effort and another seed. Of their 60 forms, 49 kept their energy within 0.05 eV. Seven came out lower, by up to 0.4 eV (about 30% of r²SCAN's gap), and four higher, by up to 0.75. Forms in five compositions were relaxed again in cells eight times as large, in r²SCAN at the lower cutoff and with no new search. Some bare vacancies then gave their electrons to the band, and fell by 0.4 to 1.5 eV (30% of r²SCAN's gap or more), so the small cell can hold forms that a film wouldn't. They were all three neutral ones whose filled level lay within 0.3 eV of the conduction edge, three of 13 from there to 0.7, and seven of nine at +1 within 0.6, but none of 13 deeper forms. With electrons kept at the defect, 39 levels moved by 0.05 eV (root mean square; 4% of that gap), and 81 formation energies by 0.06, but 20 others, in which more than five atoms move over 0.5 Å, by 0.18 (15%). Those tests were made before the hydroxyl was searched at −1. With about twice the starts its energy stayed within 0.05 eV at 17 of 24 sites, fell at six, by up to 0.3 eV (about 25% of r²SCAN's gap), and rose at one, by 0.4. A site then also starts from the whole cell's other minima, which lowered about one in eight, by a median of 0.3 eV and up to 1.2. Others may be missed by as much. In cells eight times as large, 20 forms with two electrons trapped beside one H were relaxed again too. Five of the nine whose filled level lay over r²SCAN's conduction edge or within 0.3 eV of it gave them to the band, but none of 11 deeper ones. With their electrons kept, their levels moved by 0.05 eV (root mean square; 3% of r²SCAN's gap). With the hydroxyl, 13 r²SCAN levels differed in VASP by 0.02 eV (2% of the gap), and 11 lay on average 0.57 eV over the RPA's, HSE06's 0.36 over, DD-PBE0's 0.04 under and HISS's 0.06 over (19, 12, 1 and 2% of G₀W₀'s gap). The correction for images puts its whole charge at the H, which by a model of two point charges lowers its level by about 0.02 eV.", "lab_check": "Nothing that this method gives for defects in this film has been checked against measurements. Against six measured amorphous oxides with Sn or Mg, HSE06's gaps were on average 31% too narrow, and HISS's and DD-PBE0's 12 and 15% off (root mean squares). What follows is of the same method in oxides of In, Ga and Zn alone. We found no measured thermodynamic level or formation energy of this defect in an amorphous film, so those and their trends with composition are unchecked. r²SCAN and HSE06 make H a shallow donor in crystalline ZnO, In₂O₃ and β-Ga₂O₃, as H or muonium is observed to be, while DD-PBE0 and HISS put its (+1/−1) level 0.3 eV under β-Ga₂O₃'s conduction edge. In dense amorphous InGaZnO₄ each method makes the lowest H⁺ stabler than the lowest H⁻ up to the conduction edge, in all eight cells, and in HSE06 no neutral atom was stable at any of 58 sites, as measured carriers and muons imply. A hydroxyl beside two trapped electrons, which was searched after that check, is stabler than the cell's lowest H⁺ at the edge in one of them in DD-PBE0 and HISS, and in none in r²SCAN or HSE06. With no bar set, H⁻'s filled level there (at the 50 or so sites where it stood out from the valence band) was on average 27% shallower in HSE06 than a measured state that grows with H but may be OH's, and 3 to 6% deeper in HISS and DD-PBE0. Five of hydrogen's harmonic wavenumbers in crystalline ZnO and In₂O₃ were 5.3% from measured ones in r²SCAN (root mean square, with the stretches' anharmonicity taken out), which just misses our bar of 5%. HSE06's gap of amorphous InGaZnO₄ is 21% under measured ones, and DD-PBE0's and HISS's are 8 to 9% over.", "cell": {"atoms": "In33 Al11 Zn22 O88", "side_Å": 12.54, "film's_density_g/cm³": 5.88}, "site": "cell 2, site 70, an O that was chosen at random, apart from its cell's others", "cell's_gap_eV": {"r²SCAN": 1.33, "HSE06": 2.41, "DD-PBE0": 3.34, "HISS": 3.33, "HSE06, relaxed": 2.46}, "calculated_static_permittivity_in_the_correction": 13.8, "charges": [{"charge": "+1", "starting_structures": "53, of which 12 went to another place or bonding", "hydrogen_is": "a hydroxyl", "hydrogen": [{"nearest_O_Å": 0.984, "next_O_Å": 1.96, "between_those_O_Å": 2.92, "nearest_O's_metals": "In at 2.25 Å (6 O), In at 2.26 Å (5 O), In at 2.42 Å (5 O)", "Bader_charge_e": 0.6}], "from_the_chosen_site_Å": 3.3, "film's_change": {"furthest_move": "O by 0.36 Å"}, "atoms_within_3.5_Å_xyz": "H 0.00 0.00 0.00; O 0.25 0.61 0.73; O -0.41 -1.54 -1.13; In -0.82 -0.40 2.43; In 0.17 2.74 -0.02; In 2.67 0.48 0.60; O -1.40 -2.07 1.27; O 2.17 -1.44 1.07; Al -1.94 -2.12 -0.41; In 1.26 -2.67 -0.37; O -0.43 2.54 -1.95; O -2.92 1.39 -0.41; O 2.19 2.52 0.07", "H's_wavenumbers_cm⁻¹": [3386, 1057, 876], "formation_energy_eV": {"r²SCAN": -0.76, "HSE06": -0.61, "DD-PBE0": -0.23, "HISS": -0.26, "HSE06, relaxed": -0.56}, "of_which_the_images'_correction_in_r²SCAN_eV": 0.11, "a_lower_form_one_hop_away": {"hop": "the proton moves to another O", "barrier_in_r²SCAN_eV": 1.1, "formation_energy_eV": {"r²SCAN": -1.21, "HSE06": -1.07, "DD-PBE0": -0.69, "HISS": -0.76, "HSE06, relaxed": -1.04}}, "to_add_for_a_free_energy_eV": {"for its H, against 0.05 bar of H₂": {"100 °C": 0.45}}}, {"charge": "0", "searched_without": "any start from the hydroxyl beside trapped electrons, which with one electron may be a form too, and the lowest", "starting_structures": "2, of which 1 trapped their charge elsewhere in the film and 1 gave electrons to the conduction band", "no_form": "r²SCAN found none here, and the hybrids weren't tried."}, {"charge": "−1", "searched_as": "H⁻ on metal", "starting_structures": "45, of which 10 went to another place or bonding and 6 gave electrons to the conduction band", "hydrogen_is": "H on metal", "hydrogen": [{"nearest_O_Å": 2.867, "its_metals": "In at 1.86 Å (4 O), In at 1.97 Å (5 O)", "Bader_charge_e": -0.45}], "from_the_chosen_site_Å": 2.92, "film's_change": {"furthest_move": "O by 2.20 Å", "move_over_0.5_Å": "12 O, 4 Zn and 2 In", "bonds_broken": "4 In–O and 6 Zn–O", "bonds_made": "3 In–O, 1 Al–O and 5 Zn–O"}, "atoms_within_3.5_Å_xyz": "H 0.00 0.00 0.00; In 0.86 0.68 1.50; In -1.92 0.16 -0.45; O -2.42 -0.29 1.52; O -1.82 -1.92 -1.20; O 1.55 2.45 0.43; O 2.64 0.36 -1.48; O -2.03 2.29 -0.27; O -0.63 1.70 2.59; In 0.14 -2.89 -1.26; O 1.22 -0.93 2.78; O -1.67 0.62 -2.64; In -0.21 3.32 -0.33; O 0.00 -3.26 0.83; O 3.02 0.73 1.51", "H's_wavenumbers_cm⁻¹": [1438, 877, 593], "formation_energy_eV": {"r²SCAN": 0.92, "HSE06": 0.78, "DD-PBE0": 0.37, "HISS": 0.36, "HSE06, relaxed": 0.73}, "of_which_the_images'_correction_in_r²SCAN_eV": 0.1}, {"charge": "−1", "searched_as": "a hydroxyl beside two trapped electrons", "starting_structures": "99, of which 39 gave electrons to the conduction band, 16 went to another place or bonding and 7 trapped their charge elsewhere in the film", "hydrogen_is": "a hydroxyl", "hydrogen": [{"nearest_O_Å": 0.999, "next_O_Å": 1.67, "between_those_O_Å": 2.67, "nearest_O's_metals": "Al at 1.78 Å (4 O), In at 2.18 Å (6 O)", "Bader_charge_e": 0.6}], "trapped_electrons": {"of_the_highest_filled_level": "In with 3 O has 28% (and gains 0.90 e), In with 5 O has 10% (and gains 0.29 e)", "closest_of_those_metals": "In–In at 2.90 Å, against 3.59 in the perfect film"}, "from_the_chosen_site_Å": 2.63, "film's_change": {"furthest_move": "O by 2.15 Å", "move_over_0.5_Å": "10 O, 3 In and 3 Zn", "bonds_broken": "5 In–O and 4 Zn–O", "bonds_made": "5 In–O, 2 Al–O and 6 Zn–O"}, "atoms_within_3.5_Å_xyz": "H 0.00 0.00 0.00; O 0.33 -0.24 0.91; O -0.69 0.29 -1.50; Al -0.84 -1.48 1.42; In 0.29 1.78 1.70; In 1.14 1.35 -1.86; O 1.23 2.35 -0.07; O -1.34 -2.35 -0.02; In -0.55 -1.89 -1.93; O -1.69 2.25 0.83; In -2.41 1.45 -0.96; O 2.77 0.24 -1.15; In 2.24 -1.86 -1.12; O -2.18 -0.67 2.14", "H's_wavenumbers_cm⁻¹": [3032, 1239, 978], "trapped_electrons'_Kohn–Sham_level_eV": {"r²SCAN": -1.06, "HSE06": -1.72, "DD-PBE0": -2.57, "HISS": -2.33, "HSE06, relaxed": -1.75}, "formation_energy_eV": {"r²SCAN": -0.08, "HSE06": -0.21, "DD-PBE0": -0.58, "HISS": -0.36, "HSE06, relaxed": -0.26}, "of_which_the_images'_correction_in_r²SCAN_eV": 0.06, "relaxed_at_+1,_in_r²SCAN_at_the_lower_cutoff": {"over_the_form_given_at_+1_eV": 1.13, "film's_furthest_atom_from_its_first_place_Å": 2.17}}], "level_(+1/−1)_from_the_conduction_edge_eV": {"r²SCAN": 0.34, "HSE06": 0.2, "DD-PBE0": -0.18, "HISS": -0.05, "HSE06, relaxed": 0.15}, "that_level_with_each_form_at_−1_eV": {"searched as H⁻ on metal": {"r²SCAN": 0.84, "HSE06": 0.69, "DD-PBE0": 0.3, "HISS": 0.31, "HSE06, relaxed": 0.65}, "searched as a hydroxyl beside two trapped electrons": {"r²SCAN": 0.34, "HSE06": 0.2, "DD-PBE0": -0.18, "HISS": -0.05, "HSE06, relaxed": 0.15}}, "that_level_with_the_lower_forms_one_hop_away_eV": {"r²SCAN": 0.57, "HSE06": 0.43, "DD-PBE0": 0.06, "HISS": 0.2, "HSE06, relaxed": 0.39}, "stable_charge_at_the_conduction_edge,_before_any_hop": {"r²SCAN": "+1", "HSE06": "+1", "DD-PBE0": "−1", "HISS": "−1", "HSE06, relaxed": "+1"}, "those_methods_agree_on_it": false, "notes": ["In the first form at −1, the film doesn't go back once the defect is undone, but in r²SCAN stays 0.73 eV over where it began.", "In DD-PBE0 and HISS, the other charge is the stable one after that hop.", "In the second form at −1, the film doesn't go back once the defect is undone, but in r²SCAN stays 1.52 eV over where it began."], "note_on_the_runs": "A run of rough relaxations has up to four, with the time of all and the steps of the longest.", "run_times": ["rough r²SCAN relaxations of a search, in our DFT code, 58 runs (154 to 155 atoms): 57 to 2,302 s each on 4 vCPUs (AMD EPYC, AMD EPYC 9755, Intel Xeon).", "relaxations with a learned potential, and not DFT, 2 runs (155 atoms): 6 to 7 s each on one shared H100.", "r²SCAN relaxation and single point, in our DFT code, 6 runs (154 to 155 atoms): 126 to 190 s each on 8 vCPUs (AMD EPYC).", "single points in HSE06, DD-PBE0, HISS, with the search for lower states, in our DFT code, 4 runs (154 to 155 atoms): 35 to 40 s each on one H100.", "HSE06 relaxation and single point, in our DFT code, 4 runs (154 to 155 atoms): 20 to 31 s each on one H100.", "r²SCAN force constants by finite differences, in our DFT code, 3 runs (155 atoms): 228 to 446 s each on 8 vCPUs (AMD EPYC, AMD EPYC 9755).", "the molecule H₂ in each method, in our DFT code (2 atoms): 158 s on 8 vCPUs (AMD EPYC).", "single points in r²SCAN, HSE06, DD-PBE0, HISS, with the search for lower states, in our DFT code (154 atoms): 103 s on one H100.", "single points in HSE06, with the search for lower states, in our DFT code (154 atoms): 33 s on one H100."]}